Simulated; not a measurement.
{"formula": "BeO", "space_group": "P6_3mc", "property": "the gap and the moments in HISS, a hybrid with two range separations", "method": {"name": "a middle-range hybrid, starting from the crystal as relaxed in r²SCAN", "program": "dft", "run_in": "HISS", "in_general": "HISS has exact exchange only at middle range (Lucero et al., 2012). Spin–orbit coupling and zero-point motion are left out. Allowing for those, in our tests it usually beat HSE06 in main-group semiconductors above 1.5 eV (tetrahedral ones mostly within 0.3), copper and silver halides, and wide-gap ionic crystals, though there it stays too narrow. Narrower gaps were too wide, and transition-metal oxides' by up to 3 eV. The DFT code gives the levels and the moments, and our own scripts find the band edges among them.", "caveats": ["The authors of HISS fitted its three parameters partly to the band gaps of a small set of solids, and this crystal may have been among them."]}, "notes": ["The DFT code calculated the crystal as relaxed in r²SCAN, with no atom moved, in HISS, which has exact exchange only at middle range, on PBE: at most 36%, where two electrons are 0.8 Å apart, and none where they meet or are far apart."], "values": {"band_gap_by_HISS_in_eV": 10.85, "excess_of_the_least_direct_gap_over_the_band_gap_by_HISS_in_eV": 0}, "structure": {"cell": {"a": 2.69, "c": 4.37}, "sites": [["Be", "2b", "1/3", "2/3", 0], ["O", "2b", "1/3", "2/3", 0.3777]], "relaxed_in": "r²SCAN", "starting_structure": "a measured one from the Crystallography Open Database"}, "notes_on_the_results": {"notes": ["Band gap (HISS): 10.85 eV, direct, at Γ. r²SCAN's own gap is 8.55 eV, and direct."]}, "run_times": {"this_calculation": ["HISS single point (4 atoms, 245 k-points): 2 s on 16 vCPUs (Intel Xeon)."]}}